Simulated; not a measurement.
{"formula": "Li4AlRuO6", "space_group": "C2", "property": "electric field gradients and quadrupole couplings", "method": {"name": "r²SCAN", "program": "dft", "known_error": "In our tests on 74 crystals, none a known magnet or with a U, 83 quadrupole couplings lay typically 10% from the measured ones, but small ones can be far off, and in four salts with nearly degenerate d orbitals Fe's Mössbauer splittings were mostly 1.6 to 3 times too large."}, "notes": ["The gradients are for atoms at rest. Vzz is the tensor's principal value of largest size. A coupling is the size of eQVzz/h, for the isotope's tabulated quadrupole moment Q (Stone, IAEA, INDC(NDS)-0833, 2021). A site's number counts its element's sites in the structure's order.", "The gradients are those of the magnetic state, whose order, uneven filling of the orbitals or slight distortion can give a site a gradient or an asymmetry that the structure's symmetry forbids. Where it makes a site's atoms differ, the largest is given. An NQR line leaves out the hyperfine field of that order, which would split it.", "The remaining notes are on the crystal's structure and ground state.", "A non-collinear magnetic order, of which none was calculated, may be lower.", "r²SCAN can choose the wrong magnetic order, or give one to a crystal that really has none."], "caution": "The crystal's structure or ground state is in some doubt; see the notes after the results.", "structure": {"cell": {"a": 4.993, "b": 8.633, "c": 5.037, "beta": 109.57}, "sites": [["Li", "2a", 0, 0, 0], ["Li", "2a", 0, 0.3192, 0], ["Li", "2a", 0, 0.6604, 0], ["Li", "2b", 0, 0.1593, 0.5], ["Al", "2b", 0, 0.8263, 0.5], ["Ru", "2b", 0, 0.4921, 0.5], ["O", "4c", 0.2204, 0.663, 0.7285], ["O", "4c", 0.2411, 0.8358, 0.2749], ["O", "4c", 0.2493, 0.98, 0.7255]], "relaxed_in": "r²SCAN", "starting_structure": "a calculated one from the Open Quantum Materials Database"}, "values": {"sites": {"Li1": {"Vzz_1e21_V_per_m2": 0.06, "asymmetry": 0.78, "isotope": "7Li", "quadrupole_coupling_size_MHz": 0.058, "highest_NQR_line_MHz": 0.032}, "Li2": {"Vzz_1e21_V_per_m2": 0.067, "asymmetry": 0.27, "isotope": "7Li", "quadrupole_coupling_size_MHz": 0.065, "highest_NQR_line_MHz": 0.033}, "Li3": {"Vzz_1e21_V_per_m2": -0.105, "asymmetry": 0.22, "isotope": "7Li", "quadrupole_coupling_size_MHz": 0.101, "highest_NQR_line_MHz": 0.051}, "Li4": {"Vzz_1e21_V_per_m2": -0.019, "asymmetry": 0.57, "isotope": "7Li", "quadrupole_coupling_size_MHz": 0.018, "highest_NQR_line_MHz": 0.009}, "Al": {"Vzz_1e21_V_per_m2": 0.053, "asymmetry": 0.66, "Vzz_axis": "at 47° to its shortest bond (to O)", "isotope": "27Al", "quadrupole_coupling_size_MHz": 0.186, "highest_NQR_line_MHz": 0.052}, "Ru": {"Vzz_1e21_V_per_m2": 1.92, "asymmetry": 0.36, "isotope": "101Ru", "quadrupole_coupling_size_MHz": 21.4, "highest_NQR_line_MHz": 6.27}, "O1": {"Vzz_1e21_V_per_m2": 5.69, "asymmetry": 0.37, "isotope": "17O", "quadrupole_coupling_size_MHz": 3.52, "highest_NQR_line_MHz": 1.03}, "O2": {"Vzz_1e21_V_per_m2": 5.93, "asymmetry": 0.26, "isotope": "17O", "quadrupole_coupling_size_MHz": 3.67, "highest_NQR_line_MHz": 1.09}, "O3": {"Vzz_1e21_V_per_m2": 5.7, "asymmetry": 0.25, "isotope": "17O", "quadrupole_coupling_size_MHz": 3.53, "highest_NQR_line_MHz": 1.05}}}, "ground_state": {"method": "r²SCAN", "program": "dft", "energy_above_hull_meV_per_atom": 0, "magnetic_order": "antiferromagnetic"}, "notes_on_the_results": {"notes": ["By Löwdin's projections, Al's p orbital along the axis of Vzz holds 0.46 electrons, and the two across it 0.46 each on average. These counts move charge from anions to cations, so they compare only between sites with like neighbours, and to about 0.03 electron. In our tests an imbalance of under 0.2 electron followed the gradient poorly.", "The remaining notes are on the crystal's structure and ground state.", "Without a U, the gap in r²SCAN of a compound with moments on an open d shell can be several times too narrow.", "The ground state leaves out spin–orbit coupling, which is strong on Ru, and can change or remove the moments, and with them the order and any gap."]}, "run_times": {"this_property": ["r²SCAN single point with electric field gradients (24 atoms, 256 k-points, spin-polarised): 31 s on 16 vCPUs (AMD EPYC).", "r²SCAN single point (24 atoms, 256 k-points, spin-polarised): 67 s on 16 vCPUs (Intel Xeon).", "Together these used 26 vCPU-minutes."]}}